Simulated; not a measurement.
{"material": "amorphous SiO₂/largely crystalline HfO₂ with an oxide layer of 75% Ba and 25% La", "family": "dipole layers between amorphous silica and largely crystalline hafnia", "design": {"dopant": "Ba", "codopant": "La", "share": 25}, "added_cations_1e14_per_cm2": {"Ba": 5.44, "La": 1.81}, "method": "Learned potentials made this structure. NEP89 quenched the two films, and PET-MAD relaxed them, and then, with every mass set to 25 u, melted the middle of the stack at 5000 K, held it at 3200 K for 4.5 ps, cooled it to 1400 K in 9 ps and then to 100 K, and relaxed it. r²SCAN at 500 eV (PAW, Γ point, dipole correction) then relaxed it for up to 12 steps, towards 0.12 eV/Å. Atoms tagged 0 stayed where the potentials put them, and those tagged 2 moved as one body. The undoped stacks' and crystalline oxides' values were calculated beforehand in the DFT code, with the same PAW files. A threshold shift is the vacuum step of a blank, which is the same stack with a layer of HfO₂, less this stack's.", "check_against_measurements": "This method missed its check: for six elements, differences between mean shifts were 0.32 V off, where 0.25 was allowed and predicting no change gives 0.44. That supports a large change's direction, and not its size. The other quantities are unchecked. No measured shift was compared for Ba.", "limits": "There is no silicon channel, gate metal or fixed charge, and the layer was put at the interface by hand. The potentials have no explicit long-range electrostatics. PET-MAD's energies favour large dipoles more than r²SCAN's do, so it probably exaggerates differences between layers. The slab's free faces can set its gap. The melt's height is fixed by an assumed volume for each oxide, which the added thickness mostly repeats.", "note": "This is one small glass. Its step scatters from glass to glass by 0.6 to 1.2 V, depending on the layer, so only the mean of many is a prediction. A state's shares are as the DFT code divides it among the atoms, and another division would give other shares.", "zero_of_the_shifts": "The blank only adds HfO₂ to HfO₂, which should shift nothing, yet its vacuum step lies 0.26 ± 0.05 V from that of the stack with no layer, for an unknown cause. So the zero of these shifts is unsure by about that much, and those from the blank were mostly more negative than the measured ones.", "threshold_shift_of_all_cells_V": {"mean": -1.266, "standard_error": 0.076, "cells": 128, "mean_from_the_stack_with_no_layer": -1.001}, "r2SCAN": {"vacuum_step_hafnia_less_silica_eV": 0.08, "slab_gap_eV": 3.765, "highest_filled_state_shares": {"O": 0.93, "Si": 0.0, "Hf": 0.04, "Ba": 0.02, "La": 0.0}, "lowest_empty_state_shares": {"O": 0.67, "Si": 0.27, "Hf": 0.01, "Ba": 0.04, "La": 0.01}, "threshold_shift_V": -1.77, "largest_force_left_eV_per_angstrom": 0.079, "dopants": {"Ba": {"effective_coordination_number": 5.17, "oxygen_bond_angstrom": 2.703, "share_of_its_oxygens_on_Si": 0.65, "share_of_its_oxygens_on_Hf": 0.45}, "La": {"effective_coordination_number": 6.26, "oxygen_bond_angstrom": 2.479, "share_of_its_oxygens_on_Si": 0.55, "share_of_its_oxygens_on_Hf": 0.45}}, "Si_O_Si_bridges": 43, "oxygens_on_one_Si": 11, "O_O_bonds": 0}, "structure_from_the_learned_potentials": {"cell_angstrom": [10.5, 10.5, 30.0], "elements": "O O O O O O O O O Si O O Si Si O Si Si Si O O O O O O O Si O O O O O Si O O O O O O O O O O Si Si Si O Si O O O Si O O O Si Si O O Si Si Si O Si O Si Si O O Si O Si Si O Hf O O O O O O O Hf Hf O O O Hf Hf O Hf O O O Hf Hf O Hf O O O Hf O O O O O O Hf O O O O Hf O O Hf O Hf Hf O O O O Hf O Hf O O O O O Hf O Hf Hf O Hf Hf O Hf O Hf O O O Ba O O O O Ba Ba O Ba La Ba La O O O Ba", "tags": "10010001001010111010110111011000110111100011001000000010111011111011000022212112122111212112221111111212121121222111112212211211122222122122212211111111111111111", "positions_angstrom": [[2.711, 2.821, 10.25], [7.977, 2.748, 7.06], [0.426, 9.484, 7.642], [4.913, 8.574, 14.606], [2.584, 2.646, 5.932], [4.185, 0.449, 6.393], [9.515, 9.741, 5.455], [2.106, 5.274, 10.332], [2.039, 4.202, 7.958], [7.746, 1.691, 8.255], [8.761, 0.237, 12.183], [6.371, 1.012, 7.798], [2.762, 1.328, 9.619], [0.568, 9.525, 6.016], [3.965, 4.631, 15.226], [5.367, 5.282, 9.774], [2.275, 9.9, 11.674], [9.56, 9.828, 8.43], [7.198, 5.009, 14.818], [1.297, 8.131, 5.518], [8.524, 6.072, 10.394], [4.309, 0.768, 9.806], [8.597, 4.931, 5.818], [7.058, 7.359, 12.399], [7.646, 2.195, 9.767], [3.133, 4.158, 11.071], [0.085, 3.268, 6.43], [4.468, 7.102, 12.505], [5.819, 6.728, 10.285], [8.351, 9.051, 7.674], [9.152, 0.88, 8.26], [5.559, 10.349, 7.051], [2.758, 2.42, 14.601], [0.676, 9.722, 12.123], [2.138, 6.81, 7.694], [1.672, 0.491, 10.419], [9.614, 9.437, 9.963], [5.278, 2.954, 13.992], [3.011, 4.075, 12.667], [9.245, 4.48, 8.402], [2.243, 1.184, 8.084], [7.773, 6.522, 7.769], [8.486, 6.752, 11.892], [3.707, 7.921, 13.769], [9.147, 3.828, 6.894], [1.614, 5.299, 5.635], [3.781, 3.58, 14.044], [8.038, 7.598, 5.433], [1.598, 0.23, 5.682], [6.657, 4.666, 9.029], [1.607, 3.85, 6.44], [4.051, 5.562, 8.952], [10.165, 6.702, 6.798], [6.602, 9.758, 5.912], [8.464, 4.461, 13.941], [1.216, 6.734, 6.359], [0.714, 2.143, 12.897], [2.667, 7.127, 14.705], [4.576, 9.621, 9.794], [2.69, 1.112, 6.515], [5.67, 7.64, 11.606], [3.185, 9.064, 10.42], [9.672, 9.576, 11.577], [5.662, 9.185, 10.973], [1.918, 1.37, 13.64], [8.066, 5.465, 8.95], [4.782, 4.268, 10.905], [9.003, 5.699, 12.978], [8.619, 6.443, 6.396], [5.19, 9.317, 8.283], [2.451, 5.576, 8.706], [8.099, 9.102, 6.062], [5.497, 3.919, 22.75], [4.027, 7.419, 24.137], [2.732, 2.172, 24.512], [4.608, 2.687, 17.207], [5.174, 9.169, 24.563], [9.468, 0.097, 18.794], [6.466, 3.942, 19.087], [8.027, 3.92, 22.56], [6.699, 5.774, 20.937], [6.614, 5.669, 23.041], [1.363, 2.172, 23.038], [8.969, 2.433, 19.66], [9.433, 8.032, 12.083], [4.147, 9.173, 20.813], [1.364, 9.171, 23.035], [8.261, 7.28, 20.455], [10.425, 2.169, 24.564], [2.853, 0.404, 20.391], [6.989, 7.57, 18.885], [2.733, 9.174, 24.51], [2.731, 5.675, 24.511], [4.027, 0.419, 24.14], [7.924, 3.874, 20.475], [1.594, 2.099, 20.929], [2.458, 3.892, 20.289], [8.343, 10.416, 15.728], [1.769, 3.779, 18.382], [6.923, 0.455, 18.768], [8.496, 1.025, 17.296], [2.777, 7.421, 22.553], [1.646, 9.21, 20.877], [5.172, 5.668, 24.563], [1.758, 0.166, 18.666], [7.982, 5.672, 24.517], [3.957, 2.425, 20.1], [5.692, 5.885, 19.068], [0.247, 3.921, 22.751], [6.959, 9.289, 20.895], [0.248, 7.421, 22.75], [10.426, 9.171, 24.563], [9.278, 7.42, 24.143], [1.7, 7.457, 18.906], [6.807, 2.032, 20.919], [8.274, 0.498, 20.379], [10.429, 8.346, 17.116], [0.431, 9.063, 18.846], [4.026, 3.918, 24.141], [8.027, 0.42, 22.558], [9.529, 8.725, 20.332], [7.984, 2.172, 24.518], [8.029, 7.419, 22.559], [5.846, 3.853, 15.952], [1.643, 5.67, 20.972], [6.615, 2.171, 23.043], [4.449, 7.604, 18.827], [4.397, 0.282, 18.848], [3.913, 5.404, 19.866], [2.777, 0.421, 22.554], [5.499, 0.421, 22.751], [9.28, 0.419, 24.141], [0.248, 0.42, 22.747], [1.362, 5.672, 23.037], [2.896, 7.362, 20.411], [5.174, 2.17, 24.567], [6.615, 9.17, 23.04], [5.482, 2.092, 18.885], [5.501, 7.42, 22.75], [9.277, 3.92, 24.144], [7.983, 9.173, 24.516], [5.535, 9.215, 19.428], [2.775, 3.921, 22.556], [10.424, 5.671, 24.565], [1.248, 0.465, 14.816], [6.28, 1.637, 11.886], [2.708, 8.851, 12.896], [10.204, 1.95, 16.748], [2.944, 0.724, 12.544], [9.025, 5.505, 19.857], [0.503, 8.456, 14.66], [10.039, 2.593, 10.727], [7.333, 2.63, 16.738], [6.89, 7.728, 15.604], [9.469, 1.618, 14.368], [9.783, 4.405, 17.517], [2.058, 1.8, 17.07], [8.185, 3.18, 12.957], [9.633, 4.024, 14.95], [5.69, 5.567, 17.08], [2.93, 6.188, 16.976]]}, "structure_after_r2SCAN": {"cell_angstrom": [10.5, 10.5, 30.0], "elements": "O O O O O O O O O Si O O Si Si O Si Si Si O O O O O O O Si O O O O O Si O O O O O O O O O O Si Si Si O Si O O O Si O O O Si Si O O Si Si Si O Si O Si Si O O Si O Si Si O Hf O O O O O O O Hf Hf O O O Hf Hf O Hf O O O Hf Hf O Hf O O O Hf O O O O O O Hf O O O O Hf O O Hf O Hf Hf O O O O Hf O Hf O O O O O Hf O Hf Hf O Hf Hf O Hf O Hf O O O Ba O O O O Ba Ba O Ba La Ba La O O O Ba", "tags": "10010001001010111010110111011000110111100011001000000010111011111011000022212112122111212112221111111212121121222111112212211211122222122122212211111111111111111", "positions_angstrom": [[2.678, 2.789, 10.194], [7.977, 2.748, 7.06], [0.426, 9.484, 7.642], [4.906, 8.305, 14.695], [2.584, 2.646, 5.932], [4.185, 0.449, 6.393], [9.515, 9.741, 5.455], [2.087, 5.262, 10.312], [2.039, 4.202, 7.958], [7.746, 1.691, 8.255], [8.793, 0.132, 12.147], [6.371, 1.012, 7.798], [2.736, 1.278, 9.628], [0.568, 9.525, 6.016], [4.011, 4.491, 15.021], [5.362, 5.26, 9.778], [2.305, 9.803, 11.656], [9.56, 9.828, 8.43], [7.156, 4.794, 14.739], [1.297, 8.131, 5.518], [8.529, 6.044, 10.392], [4.284, 0.716, 9.816], [8.597, 4.931, 5.818], [7.049, 7.33, 12.392], [7.636, 2.197, 9.757], [3.104, 4.118, 11.018], [0.085, 3.268, 6.43], [4.46, 6.993, 12.479], [5.825, 6.706, 10.277], [8.351, 9.051, 7.674], [9.152, 0.88, 8.26], [5.559, 10.349, 7.051], [2.659, 2.32, 14.541], [0.72, 9.548, 12.078], [2.138, 6.81, 7.694], [1.66, 0.408, 10.4], [9.615, 9.356, 9.935], [5.18, 2.691, 13.835], [2.92, 3.956, 12.591], [9.245, 4.48, 8.402], [2.243, 1.184, 8.084], [7.773, 6.522, 7.769], [8.461, 6.695, 11.9], [3.707, 7.778, 13.777], [9.147, 3.828, 6.894], [1.614, 5.299, 5.635], [3.723, 3.404, 13.918], [8.038, 7.598, 5.433], [1.598, 0.23, 5.682], [6.657, 4.666, 9.029], [1.607, 3.85, 6.44], [4.051, 5.562, 8.952], [10.165, 6.702, 6.798], [6.602, 9.758, 5.912], [8.446, 4.32, 13.873], [1.216, 6.734, 6.359], [0.647, 1.972, 12.846], [2.573, 6.974, 14.593], [4.555, 9.575, 9.789], [2.69, 1.112, 6.515], [5.653, 7.592, 11.612], [3.168, 8.979, 10.367], [9.707, 9.478, 11.545], [5.629, 9.142, 10.98], [1.868, 1.241, 13.581], [8.066, 5.465, 8.95], [4.753, 4.235, 10.882], [8.955, 5.616, 12.966], [8.619, 6.443, 6.396], [5.19, 9.317, 8.283], [2.451, 5.576, 8.706], [8.099, 9.102, 6.062], [5.164, 3.39, 22.508], [3.695, 6.89, 23.895], [2.399, 1.644, 24.27], [4.522, 2.266, 16.959], [4.841, 8.64, 24.321], [9.195, -0.397, 18.675], [6.119, 3.446, 18.888], [7.694, 3.392, 22.318], [6.388, 5.246, 20.709], [6.281, 5.14, 22.799], [1.03, 1.643, 22.795], [8.568, 1.965, 19.252], [9.442, 7.945, 12.064], [3.821, 8.688, 20.566], [1.032, 8.642, 22.793], [7.925, 6.772, 20.236], [10.092, 1.64, 24.322], [2.492, -0.124, 20.137], [6.658, 7.1, 18.671], [2.4, 8.645, 24.268], [2.398, 5.146, 24.269], [3.694, -0.11, 23.898], [7.613, 3.378, 20.217], [1.264, 1.576, 20.671], [2.181, 3.388, 20.085], [8.363, 10.193, 15.615], [1.618, 3.338, 18.154], [6.62, -0.019, 18.498], [8.419, 0.784, 17.224], [2.444, 6.892, 22.311], [1.31, 8.678, 20.624], [4.839, 5.14, 24.32], [1.441, -0.41, 18.393], [7.649, 5.143, 24.274], [3.631, 1.897, 19.848], [5.376, 5.403, 18.891], [-0.086, 3.393, 22.509], [6.632, 8.79, 20.637], [-0.085, 6.892, 22.508], [10.093, 8.642, 24.321], [8.945, 6.892, 23.901], [1.363, 6.916, 18.636], [6.5, 1.517, 20.675], [7.892, -0.039, 20.155], [9.942, 7.769, 16.91], [0.083, 8.519, 18.608], [3.693, 3.389, 23.899], [7.695, -0.108, 22.316], [9.252, 8.119, 20.098], [7.651, 1.644, 24.275], [7.696, 6.891, 22.316], [5.809, 3.534, 15.792], [1.297, 5.153, 20.721], [6.282, 1.642, 22.8], [4.105, 7.094, 18.619], [4.053, -0.196, 18.575], [3.602, 4.91, 19.69], [2.444, -0.108, 22.312], [5.166, -0.108, 22.508], [8.947, -0.11, 23.899], [-0.084, -0.108, 22.504], [1.03, 5.143, 22.795], [2.543, 6.84, 20.165], [4.841, 1.641, 24.325], [6.282, 8.641, 22.798], [5.203, 1.589, 18.692], [5.168, 6.891, 22.507], [8.944, 3.391, 23.902], [7.65, 8.644, 24.273], [5.176, 8.729, 19.168], [2.442, 3.392, 22.314], [10.092, 5.142, 24.323], [1.243, 0.272, 14.73], [6.29, 1.475, 11.839], [2.816, 8.81, 12.891], [10.132, 1.645, 16.661], [2.936, 0.663, 12.49], [8.699, 5.005, 19.64], [0.42, 8.262, 14.566], [10.005, 2.619, 10.767], [7.348, 2.367, 16.424], [6.966, 7.463, 15.754], [9.387, 1.445, 14.332], [9.744, 4.153, 17.395], [2.014, 1.345, 16.926], [8.179, 3.069, 12.854], [9.646, 3.891, 14.844], [5.564, 5.173, 16.943], [2.715, 5.733, 16.731]]}, "run_times": ["melt and quench of 2 cells with the learned potential PET-MAD, 64 runs (161 atoms): 2,527 to 5,559 s each on 4 vCPUs (AMD EPYC, Intel Xeon).", "r²SCAN relaxation, 128 runs (161 atoms): 138 to 1,475 s each on 16 vCPUs (AMD EPYC, Intel Xeon).", "HSE06 single point, 4 runs (161 atoms): 414 to 770 s each on 16 vCPUs (AMD EPYC, Intel Xeon)."]}